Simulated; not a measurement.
{"material": "amorphous Si₁₂Te₈₈", "nominal_atomic_percent": {"Si": 12.0, "Te": 88.0}, "how_its_cells_were_made": "A learned potential (a NEP) cooled 6 melts of about 100 atoms (starting temperature 1200 K) at 0.7 K/ps, under 0.3 GPa, and another, PET-MAD, annealed them. VASP, in r²SCAN+rVV10 without spin, then relaxed each glass's atoms and volume at 0 K. The melts were cooled under a load, which was chosen to bring six trial glasses near their measured densities. So fast a quench leaves more disorder than a real glass has, and the composition may really crystallise or unmix.", "cell": "Number 6 of 6. One cell's values scatter about the glass's.", "atoms_in_the_cell": {"Si": 12, "Te": 88}, "structure": {"method": "A learned potential's quench, last relaxed in r²SCAN+rVV10 by our DFT code.", "cubic_cell_side_angstrom": 15.377, "positions_angstrom": {"Si": [[8.15, 14.56, 13.48], [12.18, 2.24, 9.98], [0.71, 4.58, 3.29], [9.09, 7.87, 2.84], [0.71, 6.59, 1.98], [12.81, 3.92, 12.74], [3.48, 7.03, 9.08], [14.1, 15.31, 7.83], [12.97, 4.53, 1.27], [10.87, 14.46, 3.23], [6.3, 14.52, 10.86], [10.67, 4.7, 1.74]], "Te": [[1.85, 13.85, 2.99], [7.25, 13.83, 5.3], [10.49, 8.93, 1.02], [5.62, 5.95, 8.21], [7.44, 12.61, 12.03], [5.68, 5.04, 13.66], [9.43, 9.1, 11.86], [2.77, 8.59, 7.17], [3.7, 11.42, 4.78], [11.07, 12.05, 12.2], [1.33, 11.42, 12.32], [3.81, 14.36, 11.25], [7.0, 6.85, 1.85], [14.39, 8.45, 5.1], [3.14, 2.91, 8.36], [8.44, 9.49, 4.66], [0.74, 6.98, 11.96], [11.4, 12.04, 2.65], [14.32, 3.31, 10.78], [11.29, 0.65, 1.28], [9.21, 14.99, 8.72], [12.91, 10.65, 13.69], [13.64, 2.87, 14.88], [7.25, 8.9, 13.65], [5.76, 9.8, 10.21], [9.33, 5.69, 15.2], [13.81, 6.9, 0.9], [10.54, 14.05, 14.21], [0.78, 14.73, 9.23], [14.39, 2.32, 7.19], [4.04, 10.05, 0.89], [13.64, 13.76, 5.82], [14.07, 12.79, 15.2], [1.67, 5.0, 13.74], [6.43, 14.8, 8.39], [11.49, 3.16, 7.72], [9.08, 10.99, 8.82], [9.53, 2.55, 2.49], [0.11, 7.04, 7.33], [1.04, 0.48, 14.54], [1.85, 0.61, 4.97], [4.54, 1.5, 5.7], [7.55, 1.07, 11.91], [4.11, 11.69, 12.23], [5.65, 11.12, 2.82], [15.03, 15.05, 1.95], [3.55, 2.09, 10.98], [5.08, 10.38, 7.24], [13.78, 3.58, 3.47], [14.69, 14.89, 12.73], [8.94, 6.62, 10.56], [11.27, 0.27, 5.35], [4.77, 4.92, 4.56], [0.48, 11.41, 9.69], [10.72, 2.68, 12.01], [9.94, 12.95, 6.99], [14.02, 11.24, 2.2], [4.97, 1.49, 14.78], [5.16, 7.62, 3.85], [4.67, 3.31, 1.95], [12.53, 6.45, 12.85], [8.55, 13.43, 2.9], [1.63, 4.85, 5.58], [3.2, 14.19, 15.02], [1.99, 2.56, 2.29], [11.73, 10.02, 9.21], [8.65, 3.61, 8.6], [7.69, 2.42, 6.3], [5.93, 0.37, 3.63], [0.47, 11.85, 6.27], [8.44, 10.54, 0.1], [11.09, 10.01, 5.2], [10.76, 6.19, 3.8], [1.26, 8.58, 3.45], [3.31, 8.19, 11.29], [14.71, 8.82, 9.57], [1.83, 11.74, 0.47], [5.54, 4.13, 11.13], [1.8, 5.16, 9.55], [11.66, 6.1, 10.25], [7.52, 3.45, 15.06], [2.29, 13.8, 7.01], [6.82, 14.96, 0.25], [7.63, 4.54, 4.48], [2.6, 6.71, 0.29], [11.54, 8.1, 7.23], [12.43, 15.07, 9.77], [7.24, 8.28, 8.26]]}}, "density": {"method": "The volume that VASP's r²SCAN+rVV10 gave after the learned potential's quench.", "known_error": "It was about 4% under the measured density in 32 chalcogenide glasses and films.", "g_per_cm3": 5.28}, "thermal_conductivity": {"method": "Calculated by the harmonic theory of Allen and Feldman, in r²SCAN+rVV10 without spin, by our plane-wave PAW DFT code. That relaxed the cell's atoms again at its volume, to 0.003 eV/Å, and found its force constants by perturbation theory, at 300 eV and Γ. They were interpolated to 4×4×4 wavevectors. The long-ranged forces of the Born charges are left out in this cell, where the filled and empty levels at that k-point, which may be a defect's, lie within 0.5 eV, and the levels there are smeared by 0.05 eV. A mode's diffusivity sums its couplings to the others by the heat flux, and we gave that sum's delta function a Gaussian's standard deviation of 0.27 meV, which is four spacings of the lower half of the modes. The modes have Bose–Einstein statistics, and the structure is frozen at every temperature. Anharmonicity, the long free paths of sound waves, any electrons' heat and a film's interfaces are left out.", "known_error": "It usually reads low, and it failed its check on changes. For about 35 chalcogenide glasses and films at room temperature, it gave a median of about 0.75 of the measured value, and 0.6 to 1.15 for eight in ten. Most bulk selenides read about 0.7, as did Ge₂Sb₂Te₅, the best-measured film, while one laboratory's films and two Te-rich glasses mostly read high. It followed the changes among bulk Ge–Ga–Se glasses, but among like tellurides it did worse than assuming none. Other temperatures are unchecked, and many such glasses soften or crystallise below 600 K.", "at_300_k_w_per_m_k": 0.13, "along_x_y_and_z_at_300_k_w_per_m_k": [0.135, 0.121, 0.136], "by_temperature_w_per_m_k": {"100 K": 0.124, "150 K": 0.128, "200 K": 0.129, "250 K": 0.13, "300 K": 0.13, "400 K": 0.131, "500 K": 0.131, "600 K": 0.131}}, "run_times": ["r²SCAN+rVV10 relaxation, perturbation theory and Allen–Feldman sums in our DFT code (100 atoms): 3,482 s on 16 vCPUs (AMD EPYC)."]}